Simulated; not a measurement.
{"formula": "Zr2Be2Cd", "space_group": "Cmmm", "property": "orbital make-up of the electronic states", "method": {"name": "r²SCAN, with Löwdin's projections of the states", "program": "our DFT code", "known_error": "In our tests on 61 crystals, our DFT code and VASP agreed within 0.05 eV on a centre and 1 point on a share nine times in ten, but another choice of orbitals often changes a share by 10 to 60% of itself, and typically moves a centre by 0.1 eV, or by 0.3 for an early metal's d and 0.7 for a metal's p."}, "notes": ["Our DFT code projects the states on free atoms' orbitals, made orthogonal by Löwdin's method, and our own script averages over energy, so counts and shares are approximate.", "A shell's centre is the mean energy of the middle 80% of its filled states, over all its element's atoms, and its marks are the means around their 10% and 90% points. Its count includes its share of the bonds, so a formally empty shell has one too.", "In our tests against measurement (in arXiv:1505.05245 and arXiv:2007.11150), r²SCAN put the d states of Zn and Cd 1.6 to 3.2 eV too high.", "Energies are from the Fermi level, and states are counted down to −17 eV. A shell may have gaps between its marks, so its centre is a mean and needn't be a level. Weight in a distant band can pull a mark far out, and the centre too.", "Densities of states are of both spins, and are converged to about 5%, except beside narrow peaks and in dips. Those at the Fermi level are averaged over about 0.1 eV, so beside a steep edge they take in its tail.", "The rest of the states lies in shells that aren't named, such as most elements' outer s, or in no orbital, as between the atoms. Most metals' empty p shells aren't projected on, so their neighbours' counts and shares take in part of that weight."], "values": {"filled_shells": {"Zr 4d": {"electrons_per_atom": 3.0, "centre_eV": -1.32, "lower_mark_eV": -4.0, "upper_mark_eV": -0.3}, "Cd 4d": {"electrons_per_atom": 9.9, "centre_eV": -8.65, "lower_mark_eV": -8.8, "upper_mark_eV": -8.5}}, "states_at_the_fermi_level_per_eV_per_atom": 0.49, "mean_states_per_eV_per_atom_in_ranges_from_the_fermi_level": {"−1.5 to 0 eV": 0.88, "−0.3 to 0 eV": 0.77, "0 to 0.3 eV": 0.44, "0 to 1.5 eV": 0.43}, "shares_at_the_fermi_level_percent": {"Zr 4d": 65, "Cd 4d": 1, "the rest": 34}, "states_at_the_fermi_level_per_eV_per_atom_of_its_element": {"Zr 4d": 0.8, "Cd 4d": 0.018}}, "structure": {"cell": {"a": 3.428, "b": 12.61, "c": 3.885}, "sites": [["Zr", "4i", 0, 0.1432, 0], ["Be", "4j", 0, 0.298, 0.5], ["Cd", "2c", 0.5, 0, 0.5]], "relaxed_in": "r²SCAN", "starting_structure": "a calculated one from the Alexandria database"}, "ground_state": {"method": "r²SCAN", "program": "our DFT code", "energy_above_hull_meV_per_atom": 12, "magnetic_order": "none"}, "notes_on_the_results": {"notes": ["Within 1.5 eV of the Fermi level the density of states, per eV and atom and averaged over about 0.1 eV, is highest (1.33) at −0.60 eV. It stays above half of that from −1.13 to −0.12 eV. Within 1.5 eV of the Fermi level it is lowest (0.37) at +1.05 eV.", "The remaining notes are on the crystal's structure and ground state.", "Started from a learned potential's guess instead, DFT relaxes the crystal into another form, with space group Cmmm and 16.67 Å³ per atom, which is 12 meV per atom lower.", "The crystal lies 12 meV per atom above another structure of this formula, one from Alexandria in space group Cmmm too, with much the same sites."]}, "run_times": {"this_property": ["Our DFT code, r²SCAN single point with density of states (5 atoms, 1,089 k-points, 6,800-point k-mesh for the density of states): 20 s on 16 vCPUs (Intel Xeon)."]}}